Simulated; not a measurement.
{"formula": "C16H17N5O2", "space_group": "Cc", "property": "Bader charges", "method": {"name": "r²SCAN+rVV10, with Bader's analysis of the density", "program": "our DFT code", "known_error": "In our tests on over 100 crystals, our DFT code's and VASP's mean charges of an element differed by 0.01 e in the median, and by about 0.3 e at most, in perchlorates, where our DFT code's match a calculation with all the electrons."}, "notes": ["Sites are numbered by element in the order of the structure's list, and are given only where an element's atoms differ by 0.05 e or more.", "A Bader charge is not an oxidation state: in a salt it's usually smaller, and in an alloy it also counts how the atoms share the space.", "Our own script averages the atoms' charges, and gives any maximum of the density on a bond between two like atoms of a non-metal or metalloid to those atoms.", "The remaining notes are on the crystal's structure and ground state.", "In a crystal of molecules, the gap in r²SCAN+rVV10 was typically 35 to 45% narrower than by G₀W₀ in our tests."], "structure": {"cell": {"a": 18.307, "b": 4.709, "c": 16.681, "beta": 95.64}, "sites": [["C", "4a", 0, -0.0298, 0], ["C", "4a", 0.0124, 0.4041, 0.8328], ["C", "4a", 0.0523, 0.3833, 0.2877], ["C", "4a", 0.0649, 0.0268, 0.0556], ["C", "4a", 0.0812, 0.123, 0.6276], ["C", "4a", 0.1473, -0.0181, 0.1639], ["C", "4a", 0.1704, 0.1956, 0.1137], ["C", "4a", 0.2143, 0.0401, 0.3958], ["C", "4a", 0.2388, 0.3533, 0.1306], ["C", "4a", 0.2464, 0.1678, 0.4726], ["C", "4a", 0.3138, 0.097, 0.5173], ["C", "4a", 0.3207, 0.2741, 0.5825], ["C", "4a", 0.3639, 0.4134, 0.8746], ["C", "4a", 0.382, 0.2895, 0.647], ["C", "4a", 0.4289, 0.403, 0.3697], ["C", "4a", 0.4434, 0.2221, 0.3089], ["H", "4a", 0.055, 0.1778, 0.3182], ["H", "4a", 0.0477, 0.2901, 0.6484], ["H", "4a", 0.0246, 0.6515, 0.7278], ["H", "4a", 0.1086, 0.4508, 0.2817], ["H", "4a", 0.1227, 0.3564, 1.0024], ["H", "4a", 0.1582, 0.1132, 0.3817], ["H", "4a", 0.177, 0.084, 0.7199], ["H", "4a", 0.2139, 0.1914, 0.9003], ["H", "4a", 0.2464, 0.0982, 0.3462], ["H", "4a", 0.3248, 0.5423, 0.3225], ["H", "4a", 0.3534, 0.0608, 0.004], ["H", "4a", 0.3787, 0.1889, 0.8747], ["H", "4a", 0.3638, 0.2512, 0.7063], ["H", "4a", 0.338, 0.4538, 0.9296], ["H", "4a", 0.4221, 0.1282, 0.634], ["H", "4a", 0.4077, 0.1858, 0.2547], ["H", "4a", 0.4086, 0.4972, 0.6484], ["O", "4a", 0.2791, 0.3085, 0.1922], ["O", "4a", 0.4554, 0.2915, 0.0163], ["N", "4a", 0.0398, 0.3094, 0.9041], ["N", "4a", 0.1195, 0.2188, 0.0489], ["N", "4a", 0.2129, 0.3762, 0.5074], ["N", "4a", 0.2584, 0.4425, 0.5754], ["N", "4a", 0.4886, 0.3794, 0.4271]], "relaxed_in": "r²SCAN+rVV10", "starting_structure": "a measured one from the Crystallography Open Database"}, "values": {"mean_charges_e": {"C": 0.35, "H": 0.09, "O": -1.2, "N": -0.94}, "charges_of_unlike_sites_e": {"C1": 1.47, "C2": 0.56, "C3": 0.0, "C4": 0.45, "C5": -0.01, "C6": -0.02, "C7": 0.45, "C8": -0.02, "C9": 1.47, "C10": 0.56, "C11": -0.03, "C12": 0.36, "C13": 0.01, "C14": 0.03, "C15": 0.36, "C16": -0.03, "H1": 0.05, "H2": 0.09, "H3": 0.03, "H4": 0.04, "H5": 0.54, "H6": 0.04, "H7": 0.09, "H8": 0.05, "H9": 0.04, "H10": 0.05, "H11": 0.13, "H12": 0.06, "H13": 0.05, "H14": 0.06, "H15": 0.03, "H16": 0.1, "H17": 0.06, "N1": -0.77, "N2": -1.33, "N3": -0.78, "N4": -0.92, "N5": -0.91}, "mean_basin_volumes_Å3": {"C": 9.3, "H": 6.2, "O": 18.0, "N": 12.5}}, "ground_state": {"method": "r²SCAN+rVV10", "program": "our DFT code", "energy_above_hull_meV_per_atom": 209, "magnetic_order": "none"}, "notes_on_the_results": {"notes": ["The remaining notes are on the crystal's structure and ground state.", "Its volume ends 8% smaller and its cell's c ends 8% shorter than in the measured structure from which it began. The calculation leaves out thermal and zero-point expansion."]}, "run_times": {"this_property": ["Our DFT code, r²SCAN+rVV10 single point with Bader charges (80 atoms, 80 k-points): 98 s on 16 vCPUs (Intel Xeon)."]}}